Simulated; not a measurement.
{"formula": "Y3Rh5Si2", "space_group": "P4/mbm", "property": "optical response and colour of a metal", "method": {"name": "r²SCAN", "program": "dft", "known_error": "In our tests on 21 metals, its reflectance near 633 nm missed the measured one by 4 percentage points in the median, but by 19 to 28 in copper, TiN and AuAl₂, and in an earlier test by 38 in VN."}, "notes": ["The spectrum is that of independent particles, without local fields or spin–orbit coupling. The free electrons' damping isn't calculated, but taken as 0.1 eV. The transitions between bands are smeared by 0.1 eV, and their lifetimes, which would smooth peaks and dips, are left out.", "A reflectance is a flat surface's at normal incidence, and the colour is that of its mirror reflection in daylight. They and ε are means over polarisations. The film is free-standing and has that mean ε, and the sunlight is AM1.5G. The sphere is far smaller than the wavelength, and a value for a range is a mean over photon energy. The dip is the lowest clear local minimum from 390 to 750 nm, and its place is only rough.", "The lowest plasmon is taken as the first energy at which ε₁ rises through zero with an ε₂ under 2, or under 5 if that zero is sharp. The strongest peak of energy loss can lie far higher. Over 8 eV ε₁ often grazes zero, so the plasmon can be many eV wide, and another zero could have counted. Its energy hasn't been tested against measurement."], "caution": "Some of these results are doubtful; see the notes after them.", "structure": {"cell": {"a": 9.966, "c": 3.508}, "sites": [["Y", "2a", 0, 0, 0], ["Y", "4g", 0.1744, 0.6744, 0], ["Rh", "2c", 0, 0.5, 0.5], ["Rh", "8j", 0.0705, 0.2242, 0.5], ["Si", "4g", 0.3783, 0.8783, 0]], "relaxed_in": "r²SCAN", "starting_structure": "a calculated one from the Alexandria database"}, "values": {"unscreened_plasma_energy_of_free_electrons_eV": 3.96, "least_unscreened_plasma_energy_over_polarisations_eV": 1.87, "polarisation_of_plasmon_and_onset": "along c", "lowest_plasmon_eV": 17.06, "interband_onset_eV": null, "reflectance_percent": {"450 nm": 38, "550 nm": 48, "633 nm": 54, "650 nm": 55}, "permittivity_at_633_nm": {"ε1": -1.3, "ε2": 13}, "dip_in_reflectance": {"wavelength_nm": 410, "reflectance_percent": 34}, "interband_ε2": {"0.5 eV": 76, "0.75 eV": 47, "1 eV": 28, "1.25 eV": 21, "1.5 eV": 17, "2 eV": 13, "3 eV": 8.6, "5 eV": 8.8}, "plasmonic_quality_−ε1/ε2_at_633_nm": 0.1, "colour_CIELAB": {"L*": 75, "a*": 3, "b*": 12, "C*": 13}, "sunlight_absorbed_by_an_opaque_piece_percent": 44, "daylight_through_a_10_nm_film_percent": 37, "width_of_hyperbolic_range_eV": 0.0, "absorption_of_a_small_sphere_in_water_um2_per_um3": {"400 to 700 nm": 21, "700 to 1350 nm": 5.6}, "mean_interband_ε2_from_800_to_2500_nm": 35}, "ground_state": {"method": "r²SCAN", "program": "dft", "energy_above_hull_meV_per_atom": 17, "magnetic_order": "none"}, "notes_on_the_results": {"notes": ["The free electrons' plasma energy is 3.96 eV (1.9 across c and 6.3 along c). The plasmon is given for light polarised along c, where the crystal conducts best. That polarisation's ε₁ first rises through zero at 2.61 eV, but with an ε₂ of 6.2 that is too damped to count as a plasmon. The lowest zero that is sharp, or has little loss, is the plasmon at 17.06 eV.", "Up to 8 eV, the mean ε₂ of the transitions between bands has a local peak of 12 at 3.7 eV. For light polarised along c, the ε₂ of the transitions between bands is already over 1 at 0.3 eV, the lowest energy that is looked at, so no onset is given. A clear window, in which it stays under 1 just above the plasmon, is looked for only where the plasmon lies under 5 eV.", "At 633 nm, by axis, ε is 2.3 + 16i across c and −8.4 + 7.4i along c. Depending on the polarisation, it reflects 48% across c and 67% along c, a contrast of 20 points by the unrounded values.", "Between 0.5 and 5 eV, a small sphere of it in water absorbs with its most prominent peak at 2.48 eV, where its cross-section for each volume is 26 μm² per μm³ and ε is −1.4 + 6.3i for the polarisation that absorbs most. By 5 eV that cross-section has risen further, to 49. The sphere's plasmon needs ε₁ near −3.5 and a small ε₂.", "From 1.29 eV to 2.60 eV, ε₁ is negative for one polarisation and positive for another, and that is the widest of several such stretches. But to count as hyperbolic it has to be larger in size than ε₂ in both, and no such range is 0.05 eV wide. Within that stretch it comes nearest at 2.50 eV, where ε is 2.0 + 11i across c and −1.2 + 6.2i along c.", "Its free electrons move almost only along one direction. Such a metal often opens a gap by a Peierls distortion, which needs a larger cell or less symmetry than the relaxation allows."]}, "run_times": {"this_property": ["r²SCAN single point with independent-particle optics (20 atoms, 162 k-points, 316 bands, k·p interpolation between the k-points): 3.5 min on 4 vCPUs (Intel Xeon)."]}}